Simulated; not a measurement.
{"formula": "C4H5N3O2", "space_group": "P2_1/c", "property": "relaxed structure and formation energy", "method": {"name": "r²SCAN+rVV10", "program": "dft", "known_error": "On molecular and organic crystals with hydrogen in our tests, none with a Hubbard U, it put 14 formation energies 0.1 eV per atom below their measured enthalpies, and made volumes 5% too small, on average. Its competing phases and elements may have used any of our builds. Put on one zero, their energies agreed within 0.13 meV per atom in nine of ten, but about one magnetic run in fifty ended in another state."}, "notes": ["The hull is built from a list of measured and predicted phases of these elements, in the same method. Most of those were relaxed by a learned potential and then loosely by DFT, which in a few left the potential's cell as it was.", "The formation energy leaves out zero-point energy, which matters with so much hydrogen, and in our tests those of compounds rich in N–H bonds lay 0.06 to 0.19 eV per atom below their measured enthalpies.", "The cohesive energy is relative to free atoms, and not to free molecules.", "An organic compound can lie far above the hull and still keep, since its bonds change only over high barriers.", "The groups are judged by their atoms' distances, and leave out bonds to metals.", "A label such as C1 counts that element's sites, in the structure's order.", "The formation energy is relative to graphite, H₂ molecules, O₂ molecules and N₂ molecules.", "In a crystal of molecules, the gap in r²SCAN+rVV10 was typically 35 to 45% narrower than by G₀W₀ in our tests."], "values": {"formation_energy_eV_per_atom": -0.293, "energy_above_hull_meV_per_atom": 243, "cohesive_energy_eV_per_atom": 4.77, "band_gap_eV": 4.23, "gap_is_direct": true, "least_direct_gap_eV": 4.23, "density_g_per_cm3": 1.59, "volume_Å3_per_atom": 9.48, "magnetic_order": "none", "covalent_groups_of_non_metals_per_formula_unit": {"C4H5N3O2": 1}, "dimensions_of_bonding": 0, "is_polar": false, "nearest_neighbours_Å": {"H–N": 1.05, "C–H": 1.08, "C–O": 1.22, "C–N": 1.32}, "neighbours": {"C1": "2 O at 1.22 and 1.33 Å (125° apart) and 1 C at 1.47 Å", "C2": "3 H at 1.09 Å and 1 O at 1.44 Å", "C3": "2 N at 1.33 and 1.36 Å and 1 C at 1.47 Å", "C4": "1 H at 1.08 Å and 2 N at 1.32 and 1.34 Å (N–C–N 110°)", "H1, H2, H3 and H5": "1 C at 1.08 to 1.09 Å", "H4": "1 N at 1.05 Å, facing 1 N at 1.74 Å (N–H···N 173°)", "O1": "2 C at 1.33 and 1.44 Å (115° apart)", "O2": "1 C at 1.22 Å", "N1": "2 C at 1.32 and 1.36 Å (103° apart)", "N2": "1 C at 1.33 Å and 1 N at 1.34 Å (C–N–N 103°)", "N3": "1 H at 1.05 Å, 1 C at 1.34 Å and 1 N at 1.34 Å (C–N–N 111°)"}, "lowest_mixture_of_other_formulas": [{"formula": "NH4CH2O2N", "space_group": "Ibam", "share_of_atoms": 0.491, "formation_energy_eV_per_atom": -0.731, "structure_is_from": "the Materials Project"}, {"formula": "C", "share_of_atoms": 0.223}, {"formula": "NH4HCO3", "space_group": "Pccn", "share_of_atoms": 0.179, "formation_energy_eV_per_atom": -0.965, "structure_is_from": "the Materials Project"}, {"formula": "N2", "space_group": "P4_2/mnm", "share_of_atoms": 0.107, "formation_energy_eV_per_atom": -0.047, "structure_is_from": "the Materials Project"}], "energy_above_that_mixture_meV_per_atom": 243}, "measured": ["The calculation began from the structure of COD 2207099 (doi:10.1107/S1600536805028102).", "Measured: volume 10.50 Å³/atom (290 K, diffraction).", "Measured: volume 10.30 Å³/atom (294 K, diffraction)."], "structure": {"cell": {"a": 3.772, "b": 17.745, "c": 8.123, "beta": 102.48}, "sites": [["C", "4e", -0.0019, 0.0982, 0.2643], ["C", "4e", 0.031, 0.0336, 0.7411], ["C", "4e", 0.17, 0.3349, 0.8554], ["C", "4e", 0.2801, 0.2208, 0.9139], ["H", "4e", -0.0096, 0.036, 0.8701], ["H", "4e", 0.1119, 0.579, 0.8353], ["H", "4e", 0.3195, 0.035, 0.7415], ["H", "4e", 0.2927, 0.7513, 0.8703], ["H", "4e", 0.2854, 0.1601, 0.9182], ["O", "4e", 0.127, 0.0346, 0.3397], ["O", "4e", 0.2347, 0.6026, 0.3649], ["N", "4e", 0.0652, 0.2358, 0.3025], ["N", "4e", 0.4352, 0.1631, 0.4924], ["N", "4e", 0.4996, 0.7362, 0.9732]], "relaxed_in": "r²SCAN+rVV10", "before_relaxation": {"source": "a measured one from the Crystallography Open Database", "space_group": "P2_1/c", "cell": {"a": 3.974, "b": 18.16, "c": 8.284, "beta": 105.32}, "sites": [["C", "4e", 0.0043, 0.0996, 0.2544], ["C", "4e", 0.0468, 0.0292, 0.7435], ["C", "4e", 0.1867, 0.3352, 0.8442], ["C", "4e", 0.3144, 0.2251, 0.9003], ["H", "4e", 0.0341, 0.0323, 0.8574], ["H", "4e", 0.0693, 0.5709, 0.818], ["H", "4e", 0.2868, 0.0289, 0.7408], ["H", "4e", 0.292, 0.7457, 0.892], ["H", "4e", 0.3205, 0.1739, 0.8993], ["O", "4e", 0.1207, 0.0376, 0.3314], ["O", "4e", 0.2238, 0.6046, 0.3733], ["N", "4e", 0.0922, 0.2339, 0.2895], ["N", "4e", 0.45, 0.1613, 0.4797], ["N", "4e", 0.4739, 0.733, 0.9876]]}}, "notes_on_the_results": {"notes": ["DFT reaches this structure both by itself and after a learned potential has taken the relaxation's first steps. No distortion of lower symmetry was looked for, except any that an order of spins or orbitals brings, so the crystal may be unstable against one.", "Its volume ends 8% smaller than in the measured structure from which it began. The calculation leaves out thermal and zero-point expansion.", "The strongest bonds, judged by their lengths, form separate C₄H₅O₂N₃ groups, and the shortest contact between those is H–N at 1.74 Å. Between atoms other than H it is N–N at 2.78 Å.", "Another structure of this formula, a measured one (COD 2007009) in space group P2_1, made of separate C₄H₅O₂N₃ molecules whose atoms are bonded differently, lies 75 meV per atom below the crystal. That structure has a formation energy of −0.368 eV per atom and 8.5 Å³ per atom, and is listed with 28 atoms in its primitive cell. On its own mesh of k-points, that structure's gap is 3.8 eV in r²SCAN+rVV10.", "The relaxed crystal is itself among the listed phases, and the Materials Project or the COD lists a sample in its space group.", "No moments survive from a start with parallel spins.", "The band gap is direct, at Γ."]}, "run_times": {"relaxation_and_ground_state": ["The learned potential PET-MAD, first guess at the structure, which DFT may not use (56 atoms): 34 s on 4 vCPUs (AMD EPYC).", "r²SCAN+rVV10 single point, 2 runs (56 atoms, 20 k-points, spin-polarised): 10 to 14 s each on 16 vCPUs.", "r²SCAN+rVV10 relaxation, 6 runs (56 atoms): from 12 s (12 k-points, 3 steps) to 50 s (20 k-points, 17 steps) on 16 vCPUs (Intel Xeon), summing to 2.8 min.", "r²SCAN+rVV10 single point with band energies, 2 runs (56 atoms, 20 k-points): 9 s (bands at 5 k-points) and 28 s (bands at 59 k-points) on 16 vCPUs (Intel Xeon).", "Together these used 63 vCPU-minutes."]}}